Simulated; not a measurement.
{"material": "amorphous Si₀.₆Ca₀.₄O₁.₆ on monolayer MoS₂", "family": "amorphous insulators on monolayer channels", "design": {"channel": "MoS2", "host": "Si", "guest": "Ca", "share": 0.4, "nitrogen": 0}, "what": "one periodic stack of amorphous Si₀.₆Ca₀.₄O₁.₆ and monolayer MoS₂, with two interfaces", "formula": "Ca20Mo12H8O84S24Si30", "method": "A stack is periodic, with one perfect trigonal prismatic sheet of 12 formula units between the two faces of a film of the insulator. The film was melted and quenched alone by the learned potential PET-MAD, with every mass set to 25 u, and four hydrogens on each face, which extra anions balance (two H₂O in an oxide). Restraints kept it within 21 Å, the anions apart, and each hydrogen on an anion near its face. That potential, with D3's dispersion, laid the sheet on the film and set the stack's height. Then r²SCAN+rVV10 relaxed its atoms for up to about eight steps at Γ, and r²SCAN at one other k-point lined up the sheet and the film's middle by the potentials at their atoms. The insulator's edges are medians over 6 cells of the glass alone, which PET-MAD quenched and r²SCAN relaxed. They are from PBE0 with 1/ε∞ of exact exchange, in one snapshot of PET-MAD's zero-point and 300 K vibrations. The sheet is cut from the 2H crystal, as r²SCAN+rVV10 relaxes that. Its edges are the free sheet's in HSE06, each moved as spin–orbit coupling moves r²SCAN's. The code is our DFT code, but for the crystal, the spin–orbit shifts and the glass's ε∞, which are VASP's.", "check_against_measurements": {"summary": "This method failed its check, against 20 barriers for holes by photoemission on MoS₂ and WS₂ of one or more layers. A change of insulator was 1.31 eV off (root mean square), where 0.5 was allowed and predicting no change gives 1.28. The values were 1.0 eV off, and the worst, one each of TiO₂ and ZnO, 2.5 eV. Three changes of channel on silica were 0.95 eV off, against 0.57. Six conduction edges by internal photoemission were from 0.4 eV too low to 1.4 eV too high. These figures are from before hydrogen was tethered to the anions in the melt. The channel's gap, which the barrier for electrons subtracts, is unchecked, as are the density, the permittivity and the bonds.", "properties": {}}, "caveats": ["The barriers rest on the dipoles of the film's faces, which the potential and the assumed amount of hydrogen set, and the standard errors leave that out. The potential feels no long-range field, and nothing keeps a film unpolarised. So a stack's barriers are for the film's middle, between faces whose own can differ by 2 eV. An insulator that is grown on a sheet may meet it quite differently, and its screening of the sheet's gap isn't included.", "A stack has a gap if r²SCAN gives it over 0.3 eV at its one k-point. The others are averaged in, and the mean is unsound if they are the majority.", "By our own rule, a cell is partly crystallised if its cations' strongest Bragg peak is over half a perfect crystal's. Glassy ones have 0.15 to 0.4 of it, and some lie between.", "The hybrid's gaps of these glasses can miss those of real films by about 2 eV either way. Silica's is 9.9 eV against a measured 8.9 (Afanas'ev and Stesmans, 2000).", "The quick quench leaves defects in some films, such as molecules of water, or silicon with under four anions."], "against_photoemission": "This very pair wasn't compared. In the check's SiO₂ on monolayer MoS₂, the insulator's conduction edge over the channel's valence edge is 1.41 eV above one group's measured value. In the check's SiO₂ on multilayer MoS₂, the insulator's conduction edge over the channel's valence edge is 0.97 eV above one group's measured value. This design may miss by another amount.", "this_stack": {"electron_barrier_ev": 2.861, "hole_barrier_ev": 2.935, "r2scan_gap_at_one_k_point_ev": 2.04}, "mean_of_all_stacks": {"electron_barrier_ev": 3.211, "hole_barrier_ev": 2.586, "percent_with_a_gap": 100.0}, "partly_crystallised": false, "strongest_bragg_peak_of_the_cations": 0.166, "closest_pair_across_without_hydrogen": {"atoms": "S–O", "angstrom": 2.85}, "hydrogens_on_no_anion": 0, "oxygens_with_two_or_more_hydrogens": 0, "silicons_with_under_four_anions": 0, "quench_ps": 14.4, "structure_from_learned_potential": {"lattice_angstrom": [[11.0, 0.0, 0.0], [-5.5, 9.526, 0.0], [0.0, 0.0, 27.513]], "sites_fractional": [["Mo", 0.1675, 0.6638, 0.0512], ["S", 0.8346, 0.3321, 0.9945], ["S", 0.8334, 0.3298, 0.1074], ["Mo", 0.3349, 0.9982, 0.0512], ["S", 0.0009, 0.6631, 0.9951], ["S", 0.0012, 0.6645, 0.1077], ["Mo", 0.1674, 0.1646, 0.0514], ["S", 0.8336, 0.8303, 0.9946], ["S", 0.8341, 0.8319, 0.1072], ["Mo", 0.3327, 0.4956, 0.0517], ["S", 0.0017, 0.1655, 0.9944], ["S", 0.9997, 0.1646, 0.1075], ["Mo", 0.4992, 0.8299, 0.05], ["S", 0.1676, 0.4976, 0.9948], ["S", 0.1662, 0.4973, 0.1078], ["Mo", 0.5002, 0.3297, 0.0516], ["S", 0.1679, 0.9985, 0.9948], ["S", 0.1679, 0.9979, 0.1079], ["Mo", 0.6673, 0.6631, 0.051], ["S", 0.3344, 0.3303, 0.995], ["S", 0.3338, 0.3301, 0.1084], ["Mo", 0.8349, 0.9986, 0.0504], ["S", 0.4986, 0.6597, 0.9952], ["S", 0.5019, 0.6666, 0.1066], ["Mo", 0.6665, 0.1658, 0.0503], ["S", 0.3324, 0.8302, 0.9941], ["S", 0.3348, 0.8311, 0.1074], ["Mo", 0.8337, 0.4967, 0.0514], ["S", 0.4999, 0.1652, 0.9943], ["S", 0.5014, 0.1644, 0.1078], ["Mo", 0.0013, 0.8309, 0.0512], ["S", 0.6667, 0.496, 0.9949], ["S", 0.6669, 0.4974, 0.108], ["Mo", 0.0002, 0.3308, 0.0509], ["S", 0.6675, 0.9983, 0.994], ["S", 0.6656, 0.998, 0.1055], ["O", 0.1605, 0.3992, 0.5594], ["Ca", 0.1241, 0.9005, 0.7309], ["Si", 0.9733, 0.5832, 0.3071], ["O", 0.9161, 0.2141, 0.5372], ["Si", 0.6796, 0.1267, 0.4324], ["Ca", 0.2579, 0.3436, 0.4213], ["Ca", 0.9063, 0.1606, 0.3426], ["Si", 0.4775, 0.9329, 0.81], ["Ca", 0.8514, 0.8279, 0.3143], ["Si", 0.2528, 0.6689, 0.7674], ["O", 0.2688, 0.1515, 0.5851], ["O", 0.3171, 0.9408, 0.6781], ["O", 0.766, 0.1868, 0.2717], ["O", 0.6139, 0.7397, 0.4731], ["O", 0.3388, 0.7746, 0.8146], ["O", 0.9073, 0.7888, 0.392], ["O", 0.9763, 0.1046, 0.6508], ["O", 0.2375, 0.6393, 0.5998], ["Si", 0.8762, 0.52, 0.5271], ["O", 0.0347, 0.5454, 0.5346], ["O", 0.8209, 0.237, 0.4055], ["O", 0.7957, 0.5272, 0.8362], ["O", 0.3358, 0.1237, 0.7768], ["O", 0.4003, 0.6049, 0.5335], ["Ca", 0.3408, 0.576, 0.8618], ["O", 0.4191, 0.8012, 0.437], ["O", 0.6206, 0.9327, 0.821], ["O", 0.5311, 0.9485, 0.2473], ["O", 0.6871, 0.9766, 0.4275], ["O", 0.5489, 0.1452, 0.4115], ["O", 0.0202, 0.6301, 0.3645], ["O", 0.827, 0.5071, 0.4723], ["O", 0.0118, 0.2837, 0.724], ["Si", 0.2203, 0.1001, 0.5289], ["Ca", 0.6892, 0.9745, 0.5302], ["Ca", 0.9857, 0.4561, 0.4198], ["Si", 0.6958, 0.0148, 0.2583], ["O", 0.1064, 0.531, 0.8644], ["O", 0.8505, 0.351, 0.7874], ["O", 0.5604, 0.7783, 0.8978], ["O", 0.7889, 0.8343, 0.5826], ["O", 0.3546, 0.2039, 0.8674], ["Si", 0.0874, 0.2306, 0.686], ["O", 0.7793, 0.0003, 0.2112], ["Ca", 0.9256, 0.7887, 0.4761], ["Si", 0.9768, 0.9186, 0.8535], ["O", 0.4111, 0.0953, 0.2171], ["O", 0.3163, 0.1424, 0.3045], ["O", 0.6745, 0.7029, 0.7088], ["Si", 0.7485, 0.6718, 0.5803], ["Si", 0.1871, 0.4927, 0.316], ["O", 0.802, 0.5524, 0.7181], ["O", 0.4835, 0.8548, 0.5703], ["Ca", 0.0391, 0.9643, 0.6115], ["O", 0.4486, 0.0327, 0.8457], ["Si", 0.7374, 0.3174, 0.2715], ["O", 0.5843, 0.7365, 0.3775], ["O", 0.0711, 0.0782, 0.8738], ["Si", 0.1904, 0.066, 0.346], ["O", 0.4188, 0.3445, 0.2403], ["Si", 0.8363, 0.2698, 0.5767], ["O", 0.2225, 0.3649, 0.6613], ["O", 0.4446, 0.4557, 0.3719], ["Si", 0.5171, 0.588, 0.5023], ["Ca", 0.575, 0.2932, 0.4865], ["O", 0.5873, 0.2933, 0.8128], ["O", 0.8151, 0.8851, 0.8521], ["O", 0.5582, 0.9466, 0.6698], ["Ca", 0.4111, 0.5601, 0.7033], ["O", 0.0438, 0.0541, 0.3324], ["O", 0.9398, 0.8115, 0.6758], ["Si", 0.7898, 0.6673, 0.6857], ["O", 0.094, 0.3801, 0.3572], ["O", 0.7723, 0.3676, 0.554], ["Ca", 0.7429, 0.9194, 0.6607], ["O", 0.7469, 0.9595, 0.3032], ["Ca", 0.3343, 0.9517, 0.4377], ["O", 0.2477, 0.5249, 0.7782], ["Si", 0.7569, 0.3673, 0.8286], ["O", 0.6161, 0.5741, 0.5449], ["Si", 0.428, 0.9071, 0.704], ["O", 0.9884, 0.813, 0.8941], ["Si", 0.4336, 0.1633, 0.8259], ["O", 0.9647, 0.3937, 0.6124], ["O", 0.7256, 0.5936, 0.6315], ["O", 0.1734, 0.9087, 0.3566], ["O", 0.7119, 0.1305, 0.5982], ["O", 0.4638, 0.631, 0.6246], ["O", 0.4819, 0.989, 0.7559], ["O", 0.4237, 0.5643, 0.2022], ["O", 0.3295, 0.612, 0.3436], ["O", 0.0929, 0.3692, 0.4645], ["O", 0.5216, 0.5927, 0.291], ["O", 0.3557, 0.7383, 0.7197], ["O", 0.2261, 0.3557, 0.8871], ["O", 0.0791, 0.9491, 0.53], ["O", 0.7737, 0.2846, 0.8756], ["Ca", 0.6424, 0.5353, 0.7787], ["O", 0.576, 0.2695, 0.2874], ["Si", 0.2167, 0.2235, 0.8618], ["O", 0.2, 0.2464, 0.8029], ["Ca", 0.4712, 0.025, 0.6093], ["O", 0.6602, 0.1375, 0.4906], ["Si", 0.4025, 0.4788, 0.2526], ["Ca", 0.0417, 0.3336, 0.8077], ["Si", 0.4706, 0.5983, 0.3471], ["O", 0.2468, 0.4265, 0.2752], ["O", 0.3526, 0.1133, 0.4991], ["O", 0.8354, 0.4232, 0.3143], ["Ca", 0.3458, 0.3875, 0.5966], ["O", 0.2697, 0.1557, 0.3944], ["Si", 0.421, 0.2011, 0.2561], ["Ca", 0.494, 0.2814, 0.3627], ["Ca", 0.9338, 0.4475, 0.716], ["Ca", 0.0236, 0.673, 0.8376], ["O", 0.8753, 0.6557, 0.5525], ["O", 0.0297, 0.8782, 0.8056], ["Si", 0.2897, 0.2371, 0.7564], ["Si", 0.0781, 0.2918, 0.5139], ["O", 0.101, 0.5581, 0.2881], ["O", 0.1057, 0.7828, 0.4423], ["O", 0.9307, 0.6847, 0.2818], ["Si", 0.4051, 0.6915, 0.5837], ["Si", 0.1036, 0.5019, 0.5791], ["O", 0.1604, 0.2049, 0.5066], ["Si", 0.0481, 0.7795, 0.3881], ["O", 0.565, 0.6626, 0.8202], ["O", 0.4226, 0.3841, 0.7434], ["O", 0.1691, 0.1498, 0.7154], ["O", 0.4556, 0.4425, 0.4747], ["Si", 0.5634, 0.8099, 0.4263], ["O", 0.1081, 0.668, 0.7583], ["O", 0.7765, 0.3964, 0.2191], ["Si", 0.6477, 0.8122, 0.8455], ["H", 0.8052, 0.4949, 0.2209], ["H", 0.4369, 0.6569, 0.2068], ["H", 0.7389, 0.9993, 0.1801], ["H", 0.4847, 0.0022, 0.2352], ["H", 0.5853, 0.854, 0.9205], ["H", 0.067, 0.4841, 0.8948], ["H", 0.7449, 0.2972, 0.9073], ["H", 0.9507, 0.8068, 0.9262]]}, "structure_after_r2scan": {"lattice_angstrom": [[11.0, 0.0, 0.0], [-5.5, 9.526, 0.0], [0.0, 0.0, 27.513]], "sites_fractional": [["Mo", 0.1989, 0.667, 0.0526], ["S", 0.8666, 0.3356, 0.9954], ["S", 0.8652, 0.3328, 0.1089], ["Mo", 0.366, 0.001, 0.0523], ["S", 0.0323, 0.6666, 0.9959], ["S", 0.0325, 0.6673, 0.1095], ["Mo", 0.1988, 0.1668, 0.0526], ["S", 0.8653, 0.8333, 0.9962], ["S", 0.8659, 0.8348, 0.1091], ["Mo", 0.3651, 0.4995, 0.0529], ["S", 0.0334, 0.1678, 0.9953], ["S", 0.0315, 0.167, 0.1091], ["Mo", 0.5314, 0.8329, 0.0513], ["S", 0.1999, 0.5012, 0.9956], ["S", 0.198, 0.4997, 0.1094], ["Mo", 0.5319, 0.3334, 0.0528], ["S", 0.1992, 0.0009, 0.9956], ["S", 0.1999, 0.0006, 0.1096], ["Mo", 0.699, 0.6665, 0.0524], ["S", 0.3655, 0.3333, 0.9961], ["S", 0.3651, 0.3331, 0.1099], ["Mo", 0.8662, 0.0014, 0.0517], ["S", 0.5311, 0.6632, 0.9961], ["S", 0.5336, 0.6689, 0.1083], ["Mo", 0.6985, 0.1683, 0.0515], ["S", 0.3641, 0.8333, 0.9952], ["S", 0.3665, 0.834, 0.109], ["Mo", 0.8656, 0.5004, 0.0527], ["S", 0.5313, 0.1682, 0.9952], ["S", 0.5329, 0.167, 0.1092], ["Mo", 0.0332, 0.8343, 0.0526], ["S", 0.6987, 0.4994, 0.9958], ["S", 0.6988, 0.5006, 0.1096], ["Mo", 0.0323, 0.3337, 0.052], ["S", 0.6989, 0.001, 0.9947], ["S", 0.6976, 0.0007, 0.1073], ["O", 0.1519, 0.3967, 0.5582], ["Ca", 0.1137, 0.8998, 0.7303], ["Si", 0.967, 0.5818, 0.3063], ["O", 0.9071, 0.2132, 0.5359], ["Si", 0.671, 0.1258, 0.4329], ["Ca", 0.2484, 0.3408, 0.4208], ["Ca", 0.8998, 0.1604, 0.3425], ["Si", 0.4701, 0.9329, 0.8092], ["Ca", 0.8461, 0.8294, 0.3117], ["Si", 0.2446, 0.6686, 0.7674], ["O", 0.2563, 0.1516, 0.5834], ["O", 0.3064, 0.939, 0.6777], ["O", 0.7594, 0.184, 0.271], ["O", 0.6049, 0.7374, 0.4737], ["O", 0.3314, 0.7748, 0.8143], ["O", 0.8972, 0.7865, 0.3898], ["O", 0.9672, 0.1051, 0.6505], ["O", 0.2293, 0.636, 0.5997], ["Si", 0.8691, 0.5202, 0.527], ["O", 0.0276, 0.5455, 0.5344], ["O", 0.813, 0.2339, 0.4058], ["O", 0.7863, 0.529, 0.8356], ["O", 0.327, 0.1231, 0.7762], ["O", 0.3916, 0.6021, 0.5336], ["Ca", 0.3314, 0.5757, 0.8623], ["O", 0.4097, 0.7998, 0.4383], ["O", 0.6136, 0.9321, 0.8194], ["O", 0.5329, 0.9449, 0.2411], ["O", 0.6778, 0.9747, 0.4296], ["O", 0.5409, 0.1447, 0.4116], ["O", 0.0131, 0.6293, 0.3638], ["O", 0.8205, 0.5092, 0.472], ["O", 0.0046, 0.2856, 0.7237], ["Si", 0.2088, 0.0982, 0.5273], ["Ca", 0.6802, 0.972, 0.5292], ["Ca", 0.9757, 0.4547, 0.419], ["Si", 0.6934, 0.0123, 0.2586], ["O", 0.0968, 0.5292, 0.8634], ["O", 0.841, 0.3491, 0.7894], ["O", 0.5474, 0.7816, 0.8976], ["O", 0.7793, 0.8321, 0.5824], ["O", 0.3446, 0.201, 0.8669], ["Si", 0.0787, 0.2313, 0.6854], ["O", 0.7909, 0.9971, 0.2165], ["Ca", 0.9129, 0.7852, 0.4747], ["Si", 0.9673, 0.9174, 0.8536], ["O", 0.4106, 0.0984, 0.2162], ["O", 0.3102, 0.1411, 0.3034], ["O", 0.6643, 0.7021, 0.709], ["Si", 0.7389, 0.6694, 0.5803], ["Si", 0.1808, 0.4929, 0.3152], ["O", 0.7939, 0.5541, 0.7188], ["O", 0.4746, 0.853, 0.5697], ["Ca", 0.0282, 0.9645, 0.6102], ["O", 0.442, 0.0332, 0.8449], ["Si", 0.7316, 0.3153, 0.2712], ["O", 0.5745, 0.735, 0.3786], ["O", 0.0616, 0.0777, 0.8732], ["Si", 0.1835, 0.0656, 0.3444], ["O", 0.4171, 0.3471, 0.2409], ["Si", 0.8276, 0.2681, 0.5756], ["O", 0.2142, 0.3648, 0.6606], ["O", 0.4347, 0.4548, 0.3713], ["Si", 0.5081, 0.5851, 0.5024], ["Ca", 0.5648, 0.2921, 0.487], ["O", 0.5777, 0.2945, 0.8126], ["O", 0.8047, 0.8825, 0.8539], ["O", 0.5482, 0.9452, 0.6691], ["Ca", 0.4018, 0.5596, 0.7029], ["O", 0.0369, 0.0543, 0.3308], ["O", 0.9288, 0.8122, 0.6754], ["Si", 0.7801, 0.6672, 0.6857], ["O", 0.0867, 0.3805, 0.3563], ["O", 0.7645, 0.3675, 0.5534], ["Ca", 0.7337, 0.9182, 0.6607], ["O", 0.7337, 0.9571, 0.3063], ["Ca", 0.3251, 0.9507, 0.4375], ["O", 0.2409, 0.5251, 0.7782], ["Si", 0.7464, 0.3683, 0.8296], ["O", 0.6066, 0.5701, 0.5449], ["Si", 0.418, 0.9058, 0.7033], ["O", 0.9834, 0.8136, 0.8937], ["Si", 0.4248, 0.1627, 0.8254], ["O", 0.9563, 0.3907, 0.6114], ["O", 0.7159, 0.5919, 0.6318], ["O", 0.1634, 0.9071, 0.3546], ["O", 0.7033, 0.1289, 0.5972], ["O", 0.4573, 0.6312, 0.6244], ["O", 0.4731, 0.9886, 0.7551], ["O", 0.4188, 0.5643, 0.2021], ["O", 0.3226, 0.6135, 0.3426], ["O", 0.0849, 0.3701, 0.4634], ["O", 0.5164, 0.5947, 0.2913], ["O", 0.3465, 0.7377, 0.7195], ["O", 0.2201, 0.3556, 0.8875], ["O", 0.0676, 0.9468, 0.5286], ["O", 0.7591, 0.2891, 0.8783], ["Ca", 0.6329, 0.5366, 0.7789], ["O", 0.571, 0.268, 0.2877], ["Si", 0.2081, 0.2227, 0.8618], ["O", 0.1927, 0.2471, 0.8029], ["Ca", 0.4634, 0.0235, 0.6087], ["O", 0.6511, 0.1378, 0.491], ["Si", 0.3981, 0.4799, 0.2526], ["Ca", 0.0351, 0.3341, 0.8066], ["Si", 0.463, 0.5987, 0.3471], ["O", 0.2418, 0.4263, 0.275], ["O", 0.3421, 0.1118, 0.4981], ["O", 0.8309, 0.4208, 0.3139], ["Ca", 0.3371, 0.3869, 0.5956], ["O", 0.2622, 0.1542, 0.3931], ["Si", 0.4173, 0.2017, 0.2557], ["Ca", 0.4867, 0.2812, 0.3625], ["Ca", 0.921, 0.4454, 0.7172], ["Ca", 0.0144, 0.6725, 0.8373], ["O", 0.8668, 0.6545, 0.5528], ["O", 0.0173, 0.877, 0.8049], ["Si", 0.2809, 0.2372, 0.7562], ["Si", 0.0689, 0.2907, 0.5125], ["O", 0.0956, 0.5587, 0.287], ["O", 0.096, 0.7847, 0.441], ["O", 0.9227, 0.6822, 0.2812], ["Si", 0.397, 0.6901, 0.5835], ["Si", 0.0956, 0.4993, 0.5785], ["O", 0.1485, 0.2015, 0.504], ["Si", 0.039, 0.7788, 0.3866], ["O", 0.5547, 0.6618, 0.8212], ["O", 0.414, 0.3839, 0.7429], ["O", 0.1596, 0.1506, 0.7154], ["O", 0.4452, 0.4397, 0.4745], ["Si", 0.5537, 0.8082, 0.4273], ["O", 0.0993, 0.6669, 0.7587], ["O", 0.7712, 0.3927, 0.2187], ["Si", 0.6377, 0.812, 0.8461], ["H", 0.7958, 0.4902, 0.2188], ["H", 0.4355, 0.6586, 0.206], ["H", 0.7662, 0.0026, 0.1833], ["H", 0.4853, 0.9995, 0.2323], ["H", 0.575, 0.856, 0.9211], ["H", 0.0541, 0.4803, 0.8933], ["H", 0.7192, 0.2969, 0.9084], ["H", 0.9445, 0.8063, 0.9259]]}, "definitions": "The barrier for holes is the channel's valence edge less the insulator's, and that for electrons is the insulator's conduction edge less the channel's. By our own rule, the glass's valence edge passes over one filled level for every 20 anions, which in oxides usually puts it 0.2 to 0.7 eV under the highest, and with nitrogen can put it further. Its conduction edge passes over up to as many empty levels that are spread over fewer than ten atoms.", "run_times": ["r²SCAN and HSE06 on the channel in our DFT code, 2 runs (3 to 12 atoms): 8 to 30 s each on 16 vCPUs (AMD EPYC, Intel Xeon).", "melt, quench and vibrations of the glass with PET-MAD, 6 runs (117 atoms): 1,856 to 2,880 s each on 4 vCPUs (AMD EPYC).", "r²SCAN relaxation of the glass in our DFT code, 6 runs (117 atoms): 149 to 402 s each on 16 vCPUs (AMD EPYC).", "levels of the glass in our DFT code, once with HSE06 and twice with dielectric-dependent PBE0, 6 runs (117 atoms): 276 to 575 s each on 16 vCPUs (AMD EPYC).", "melt and quench of the film with PET-MAD, 16 runs (142 atoms): 2,393 to 6,678 s each on 4 vCPUs (AMD EPYC).", "relaxation of the sheet on the film with PET-MAD and D3, 16 runs (178 atoms): 488 to 1,239 s each on 4 vCPUs (AMD EPYC).", "r²SCAN+rVV10 relaxation of the stack in our DFT code, 16 runs (178 atoms): 70 to 119 s each on 16 vCPUs (AMD EPYC, Intel Xeon)."]}